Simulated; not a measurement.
{"step": "Ta(NH2)Br* → Ta(NH2)* + Br*", "face": "ε-TaN(10-11)", "about": "Part of a network of reactions for the thermal atomic layer deposition of TaN on itself. The slab was cut from the crystal at rev-vdW-DF2's lattice (a = 5.210, c = 2.913 Å), and is 9.2 Å thick, with its lowest 58% of atoms held and N outermost. In rev-vdW-DF2 it had the lowest surface energy of 12 endings with the film's own formula, of 4 low-index faces that aren't polar, each in its smallest cell. In rev-vdW-DF2's tests of this slab with Cl, CO and an adatom, a finer k-mesh than the energies' moved an energy of adsorption by up to 0.02 eV (0.7%), a wider cell (where the site was the same) by 0.006 eV (0.3%), and more held layers by 0.03 eV (1.1%), where the percentages are of those energies' mean size. Vibrations are taken on a rigid slab, so by the reduced mass the stretch of a bond to one of its N, other than H's, can be a quarter or more too low. The film is taken to be this form of the crystal, though it may grow in another, or be amorphous.", "method": "Plane-wave PAW DFT in our DFT code. rev-vdW-DF2 made the structures and vibrations, from starts that learned potentials proposed, and r²SCAN+rVV10, optB88-vdW and RPBE are single points on those structures. optB88-vdW is close kin to rev-vdW-DF2, so their agreement shows little, and RPBE has no dispersion, so it binds large fragments too weakly. A star marks what is adsorbed. Each fragment is alone in its cell on a clean face, where a film that grows is crowded and rough. Energies are electronic, with no zero-point energy unless they say so. The slab is Ta48N48, with its lowest 56 atoms held, in a cell of 1.12 nm² by 25 Å, with a dipole correction. Its k-mesh is 2×2 shifted for structures and 3×3 shifted for energies, which are extrapolated from a Gaussian smearing of 0.2 eV. Each energy had a search for lower electronic states. rev-vdW-DF2's also tested for a magnet, and the other methods have spin only where it found one. Wavenumbers are with the slab held still, so by the reduced mass the stretch of a bond to one of its atoms is too low, by up to about half where that atom is much the lighter. Reactants and products are each at their lowest found, and apart, from runs that aren't among those timed here. Atoms count as bonded within 1.22 times the sum of their covalent radii plus 0.1 Å, and hollows of different stacking aren't told apart.", "search": "The learned potential PET-MAD began 18 scans and 40 guesses with the bonds half made, and refined the lowest, which it also tried at 24 other places. Another learned potential climbed from 32 copies of the lowest tops. DFT tried 3 of the lowest paths, and a lower one may exist. Moves between sites and conformers are taken to be faster than the step. One calculator jumped between all these structures, which is the likely cause of any warning on its trajectory's energy.", "known_errors": ["Against 15 barriers of small molecules on Ru, Rh, Ir and NiAl, derived from measurements (three are those of functionals that match molecular beams, one of them RPBE), the mean absolute error was 0.41 eV (46% of the mean size) in rev-vdW-DF2, 0.50 (55%) in r²SCAN+rVV10, 0.35 (39%) in optB88-vdW and 0.16 (18%) in RPBE. On average rev-vdW-DF2 put the 7 from the gas 0.56 eV (77%) too low, the 5 splittings on the surface 0.29 eV (31%) too low and the 3 recombinations 0.28 eV (22%) too high. In rev-vdW-DF2, 29 differences between them of over 0.2 eV (0.87 on average) were 58% off, and 86% had the right sign. So rev-vdW-DF2 missed our pass mark (0.2 eV and 25%, with differences under 50% off and 85% right in sign). RPBE met it. Trends between faces are barely tested. No measured case had a halogen, a precursor or a large ligand, or was on Mo or a silicide.", "In all 26 whole reactions that were checked against tabulated enthalpies (of metal halides, carbonyls and RuO₄), all four methods put the way from the gaseous precursor to the film too far uphill, by a mean 1.6 to 1.9 eV a molecule (47% to 57% of the mean size). Their spread doesn't show this error, and how it's shared among the steps is unknown.", "A random 162 steps were searched again on PET-MAD alone, about three times as hard and from another seed. In rev-vdW-DF2 its top was over 0.1 eV lower (about 14% of a typical barrier) in 24, and that much higher in 11. Only 10 of the lower ones were converged saddles that lead to the products, and those were at most 0.5 eV lower.", "As a test of the program alone, VASP made r²SCAN+rVV10 single points on the same structures for 1099 steps of smaller fragments without spin. Its barriers differed from our DFT code's by a mean 0.004 eV (0.6% of their mean size), and by at most 0.03."], "outcome": "The top is a saddle that was converged on DFT's forces, with a negative curvature along its mode. DFT relaxations from its two sides gave the structures before and after it. Those could stop at 0.05 eV/Å, so either may be a shelf and no true minimum.", "top_above_the_reactants_eV": {"rev-vdW-DF2": 0.62, "r²SCAN+rVV10": 0.62, "optB88-vdW": 0.61, "RPBE": 0.7, "range": "0.09 eV, 14% of their mean size (0.01 eV without RPBE)"}, "reaction_energy_eV": {"rev-vdW-DF2": 0.14, "r²SCAN+rVV10": 0.16, "optB88-vdW": 0.14, "RPBE": 0.38, "range": "0.24 eV, 117% of their mean size (0.02 eV without RPBE)", "signs": "agree"}, "rates": {"about": "By transition-state theory, at kT/h over the highest in free energy of the top and the two sides, with no tunnelling, diffusion or count of equivalent paths. Where two fragments meet, a constant is per site, and is to be multiplied by both coverages. The adsorbate's atoms vibrate harmonically on a rigid slab, with imaginary modes and those under 50 cm⁻¹ raised to that, which understates the entropy of what is loosely bound.", "°C": [200, 300, 400], "forward": {"rev-vdW-DF2_zero_point_change_to_the_top_eV": -0.06, "rev-vdW-DF2_prefactor_over_the_top_at_300_°C_per_s": "1.5e+13", "log10_rate_constant_per_s": {"rev-vdW-DF2": [7.1, 8.2, 9.0], "r²SCAN+rVV10": [7.1, 8.2, 9.0], "optB88-vdW": [7.2, 8.3, 9.1], "RPBE": [6.3, 7.5, 8.4], "range": [0.9, 0.8, 0.7], "range_without_RPBE": [0.1, 0.1, 0.1]}}, "backward": {"rev-vdW-DF2_zero_point_change_to_the_top_eV": -0.05, "rev-vdW-DF2_prefactor_over_the_top_at_300_°C_per_s": "2.0e+13", "log10_rate_constant_per_s": {"rev-vdW-DF2": [8.7, 9.5, 10.1], "r²SCAN+rVV10": [8.8, 9.6, 10.2], "optB88-vdW": [8.7, 9.6, 10.2], "RPBE": [10.3, 10.9, 11.3], "range": [1.6, 1.4, 1.2], "range_without_RPBE": [0.1, 0.1, 0.1]}}}, "in_rev-vdW-DF2": {"apart": {"Ta(NH2)Br*": "Ta to 2 N and 4 Ta; N to 1 Ta", "Ta(NH2)*": "Ta to 2 N and 4 Ta; N to 1 Ta", "Br*": "Br to 2 Ta"}, "along_the_path": {"before": {"eV_against_the_top_on_the_structures_mesh": -0.04, "parting_Ta1–Br2_Å": 2.65, "bonded": "Ta to 2 N and 4 Ta; Br to 1 Ta"}, "top": {"eV_against_the_top_on_the_structures_mesh": 0.0, "parting_Ta1–Br2_Å": 3.09, "bonded": "Ta to 2 N and 4 Ta; Br to 1 Ta"}, "after": {"eV_against_the_top_on_the_structures_mesh": -0.37, "parting_Ta1–Br2_Å": 4.29, "bonded": "Ta to 2 N and 4 Ta; Br to 2 Ta"}}, "at_the_top": {"bonds_to_the_slab_Å": {"Ta1–N(s)": [1.99, 2.09], "Ta1–Ta(s)": [2.87, 2.9, 3.08, 3.4], "Br2–Ta(s)": [2.69]}, "own_bonds_Å": {"Ta1–Br2": 3.09, "Ta1–N3": 2.0, "N3–H4": 1.02, "N3–H5": 1.02}, "bader_charge_e": 0.34, "bader_charges_e": {"Ta1": 1.47, "Br2": -0.61, "N3": -1.25, "H4": 0.36, "H5": 0.37}, "work_function_eV": {"clean": 4.28, "with_it": 3.94}, "d_band_centre_of_the_bonded_atoms_when_clean_eV": 0.95, "largest_move_of_a_slab_atom_Å": 0.22, "wavenumbers_cm-1": "30i 54 59 96 114 143 166 167 283 466 535 621 1490 3402 3488", "structure_Å": "Ta1 0.00 0.00 1.02; Br2 1.53 2.65 1.46; N3 0.17 -0.26 2.99; H4 -0.52 -0.74 3.58; H5 0.92 0.09 3.59; Ta(s) -1.70 0.25 -1.28; Ta(s) 0.28 -2.43 -0.86; Ta(s) 0.17 2.84 -0.85; N(s) 0.38 0.79 -0.88; Ta(s) 2.47 0.10 -0.50; N(s) -1.23 -1.32 0.18"}}, "run_times": ["a search for a fragment's poses with the learned potential PET-MAD (101 atoms): 522 s on 16 vCPUs (AMD EPYC).", "a search for a step's saddles with the learned potential PET-MAD (101 atoms): 431 s on 16 vCPUs (Intel Xeon).", "rev-vdW-DF2 search for a saddle and its ends in our DFT code, with the learned potential PET-MAD choosing the steps, 2 runs (101 atoms): 796 to 985 s each on 16 vCPUs (AMD EPYC).", "rev-vdW-DF2 relaxation of a slab in our DFT code (96 atoms): 72 s on 16 vCPUs (AMD EPYC).", "rev-vdW-DF2 single point on a slab in our DFT code, with a search for lower electronic states, 3 runs (96 to 101 atoms): 51 to 1,028 s each on 16 vCPUs (AMD EPYC, Intel Xeon).", "r²SCAN+rVV10 single point on a slab in our DFT code, with a search for lower electronic states, 2 runs (96 to 101 atoms): 270 to 514 s each on 16 vCPUs (AMD EPYC, Intel Xeon).", "optB88-vdW single point on a slab in our DFT code, with a search for lower electronic states, 2 runs (96 to 101 atoms): 78 to 105 s each on 16 vCPUs (AMD EPYC).", "RPBE single point on a slab in our DFT code, with a search for lower electronic states, 2 runs (96 to 101 atoms): 98 to 153 s each on 16 vCPUs (AMD EPYC, Intel Xeon).", "searches for saddles and their ends with a learned potential, and not DFT (101 atoms): 34 s on one shared H100.", "rev-vdW-DF2 force constants of an adsorbate by finite differences in our DFT code (101 atoms): 994 s on 16 vCPUs (AMD EPYC)."]}